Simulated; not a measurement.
{"formula": "Ag2ZnF4", "space_group": "Pbam", "property": "large polarons", "method": {"name": "r²SCAN, by Fröhlich's model and Feynman's solution of it, from the band masses, the Born charges and the vibrations at Γ", "program": "dft", "known_error": "In our tests on six simple semiconductors and halides, the electrons' coupling lay within 20% of the value that follows from measurements in five (listed by Devreese, arXiv:cond-mat/0004497) and was half of it in CuCl (whose measured phonon we took from memory), and holes, edges of d or f bands and compounds of Pb, Bi or Po weren't tested."}, "notes": ["Masses are in electron masses, at the polar phonons' energy from each band edge, and α is the Fröhlich coupling. The model leaves out short-range forces, which can trap a carrier whatever its α.", "Here k is in the reciprocal vectors of the cell that is given.", "The remaining notes are on the crystal's structure and ground state.", "r²SCAN puts Cu's and Ag's filled d levels too high, so such a compound's gap is typically 1 to 2 eV too narrow, and can close."], "caution": "Some of these results are doubtful; see the notes after them.", "structure": {"cell": {"a": 6.201, "b": 9.509, "c": 3.115}, "sites": [["Ag", "4g", 0.0485, 0.343, 0], ["Zn", "2b", 0, 0, 0.5], ["F", "4g", 0.1947, 0.0622, 0], ["F", "4h", 0.15, 0.8157, 0.5]], "relaxed_in": "r²SCAN", "starting_structure": "a calculated one from the Open Quantum Materials Database"}, "values": {"electron_frohlich_coupling": 2.93, "electron_polaron_binding_meV": 106, "electron_polaron_mass_m_e": 0.89, "hole_frohlich_coupling": 9.94, "hole_polaron_binding_meV": null, "hole_polaron_mass_m_e": null, "mean_longitudinal_polar_phonon_meV": 35}, "ground_state": {"method": "r²SCAN", "program": "dft", "energy_above_hull_meV_per_atom": 0, "magnetic_order": "none"}, "notes_on_the_results": {"notes": ["ε∞ is 3.22 and ε₀ is 9.80, and 1/ε∞ − 1/ε₀, as a mean over directions, is 0.207. The longitudinal polar modes that screen most lie between 15 and 52 meV. One mean stands for them only roughly.", "Electrons, at Γ: the conductivity mass is 0.48, and α uses ⟨√m⟩² = 0.48. Summed over the polar modes, α is 2.93, and with a mean phonon of 35 meV the length √(ħ/2mω) is 15.1 Å. The polaron is bound by 106 meV, and its mass is 0.89.", "Holes, at the zone-boundary point k = (0, 0, 0.5): the conductivity mass is 4.4, and α uses ⟨√m⟩² = 5.1. Summed over the polar modes, α is 9.94, and with a mean phonon of 34 meV the length √(ħ/2mω) is 4.7 Å. The polaron is bound by 451 meV, and its mass is 860. With the band's anisotropy, the coupling adds to the polaron's mass, to first order, as α = 13.56 would in a round band. By direction and band, the masses run from about 2.1 to 17 or more, so one mass stands for them only roughly. The polaron's binding and mass count as no value, since so strongly coupled a carrier may well trap itself and hop, which a large polaron's model doesn't describe. Another valley at Γ, 0.10 eV further from the gap, is left out.", "Each band within 0.12 eV of an edge is calculated out to 0.4 Å⁻¹ from it, and interpolated smoothly between the calculated directions. The conductivity mass is from the carriers' mean squared speed in those bands, by Boltzmann's weights. Their kT is set to two fifths of the phonons' energy, so that a parabolic band's current would be carried at that energy.", "For the coupling and the range of masses, a band is taken as a parabola in each direction, which understates α and the polaron's mass where it flattens further out. Where it doesn't reach the phonons' energy, the parabola is fitted where it comes nearest to that, and is rough. In the coupling, a split-off band counts by its Boltzmann factor at 300 K, or is left out if it's over 0.04 eV away and flat in some direction. A polaron's mass is the conductivity mass times the factor that Feynman's whole solution gives for the ellipsoid that best fits its band.", "With so narrow a calculated gap, ε∞ and a light band's mass can be far off, and the polarons' values with them."]}, "run_times": {"this_property": ["r²SCAN DFPT Γ-point phonons, permittivity and Born charges with their ground state (14 atoms, 120 k-points, further k-points of its own for the field's response): 59 s on 16 vCPUs (AMD EPYC).", "r²SCAN single point with band energies, 4 runs (14 atoms, 48 k-points): from 7 s to 12 s (both of those: bands at 4 k-points) on 4 vCPUs (Intel Xeon), summing to 43 s.", "Together these used 19 vCPU-minutes."]}}